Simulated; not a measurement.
{"formula": "Gd2Ge2O7", "space_group": "P4_12_12", "property": "electric field gradients and quadrupole couplings", "method": {"name": "r²SCAN", "program": "dft", "known_error": "In our tests on 74 crystals, none a known magnet or with a U, 83 quadrupole couplings lay typically 10% from the measured ones, but small ones can be far off, and in four salts with nearly degenerate d orbitals Fe's Mössbauer splittings were mostly 1.6 to 3 times too large."}, "notes": ["The gradients are for atoms at rest. Vzz is the tensor's principal value of largest size. A coupling is the size of eQVzz/h, for the isotope's tabulated quadrupole moment Q (Stone, IAEA, INDC(NDS)-0833, 2021). A site's number counts its element's sites in the structure's order.", "Spin–orbit coupling is left out, which can move the gradients at and beside Gd. In our tests it moved some heavy elements' by next to nothing, and Bi's in Bi₂Se₃ by over half.", "The gradient at Gd is less sure than the known error says: in our tests on three metals, Gd's was 0.4 to 1.6 times the measured one.", "The gradients are those of the magnetic state, whose order, uneven filling of the orbitals or slight distortion can give a site a gradient or an asymmetry that the structure's symmetry forbids. Where it makes a site's atoms differ, the largest is given. An NQR line leaves out the hyperfine field of that order, which would split it.", "The remaining notes are on the crystal's structure and ground state.", "The gap in r²SCAN is typically 20 to 30% too narrow, by our tests.", "r²SCAN can choose the wrong magnetic order, or give one to a crystal that really has none."], "caution": "Some of these results are doubtful; see the notes after them.", "structure": {"cell": {"a": 6.889, "c": 12.548}, "sites": [["Gd", "8b", 0.1227, 0.3501, 0.1152], ["Ge", "8b", 0.0985, 0.1549, 0.629], ["O", "4a", 0.8038, 0.8038, 0], ["O", "8b", 0.0276, 0.0756, 0.8752], ["O", "8b", 0.0607, 0.6615, 0.1777], ["O", "8b", 0.143, 0.3105, 0.2959]], "relaxed_in": "r²SCAN", "starting_structure": "a calculated one from the Open Quantum Materials Database"}, "values": {"sites": {"Gd": {"Vzz_1e21_V_per_m2": 13.9, "asymmetry": 0.96, "isotope": "155Gd", "quadrupole_coupling_size_MHz": 427, "highest_NQR_line_MHz": 244}, "Ge": {"Vzz_1e21_V_per_m2": -7.99, "asymmetry": 0.58, "isotope": "73Ge", "quadrupole_coupling_size_MHz": 37.9, "highest_NQR_line_MHz": 6.14}, "O1": {"Vzz_1e21_V_per_m2": 12.0, "asymmetry": 0.31, "Vzz_axis": "at 23° to its shortest bond (to Ge)", "isotope": "17O", "quadrupole_coupling_size_MHz": 7.46, "highest_NQR_line_MHz": 2.2}, "O2": {"Vzz_1e21_V_per_m2": 8.94, "asymmetry": 0.19, "Vzz_axis": "at right angles to c (towards a neighbouring Ge)", "isotope": "17O", "quadrupole_coupling_size_MHz": 5.53, "highest_NQR_line_MHz": 1.65}, "O3": {"Vzz_1e21_V_per_m2": 8.02, "asymmetry": 0.04, "Vzz_axis": "towards a neighbouring Ge", "isotope": "17O", "quadrupole_coupling_size_MHz": 4.96, "highest_NQR_line_MHz": 1.49}, "O4": {"Vzz_1e21_V_per_m2": 9.57, "asymmetry": 0.1, "Vzz_axis": "towards a neighbouring Ge", "isotope": "17O", "quadrupole_coupling_size_MHz": 5.92, "highest_NQR_line_MHz": 1.77}}}, "ground_state": {"method": "r²SCAN", "program": "dft", "energy_above_hull_meV_per_atom": 0, "magnetic_order": "antiferromagnetic", "kind_of_order_is_decided_in_this_method": false}, "notes_on_the_results": {"notes": ["By Löwdin's projections, O1's p orbital along the axis of Vzz holds 1.49 electrons, and the two across it 1.80 each on average; O2's p orbital along the axis of Vzz holds 1.54 electrons, and the two across it 1.75 each on average; O4's p orbital along the axis of Vzz holds 1.53 electrons, and the two across it 1.76 each on average. These counts move charge from anions to cations, so they compare only between sites with like neighbours, and to about 0.03 electron. In our tests such counts followed large changes of a gradient, but not always those of about 10%.", "Where the asymmetry is near 1, Vzz's sign and axis say little.", "The remaining notes are on the crystal's structure and ground state.", "The magnetic order is undecided, since the lowest states are too close to rank with confidence."]}, "run_times": {"this_property": ["r²SCAN single point with electric field gradients (44 atoms, 64 k-points, spin-polarised): 2.8 min on 16 vCPUs (AMD EPYC).", "r²SCAN single point (44 atoms, 64 k-points, spin-polarised): 3.3 min on 16 vCPUs (AMD EPYC).", "Together these used 99 vCPU-minutes."]}}